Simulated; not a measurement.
{"formula": "LaFeSi2", "space_group": "R-3m", "property": "electric field gradients and quadrupole couplings", "method": {"name": "r²SCAN", "program": "dft", "known_error": "In our tests on 74 crystals, none a known magnet or with a U, 83 quadrupole couplings lay typically 10% from the measured ones, but small ones can be far off, and in four salts with nearly degenerate d orbitals Fe's Mössbauer splittings were mostly 1.6 to 3 times too large."}, "notes": ["The gradients are for atoms at rest. Vzz is the tensor's principal value of largest size. A coupling is the size of eQVzz/h, for the isotope's tabulated quadrupole moment Q (Stone, IAEA, INDC(NDS)-0833, 2021).", "The gradients are those of the magnetic state, whose order, uneven filling of the orbitals or slight distortion can give a site a gradient or an asymmetry that the structure's symmetry forbids. Where it makes a site's atoms differ, the largest is given. An NQR line leaves out the hyperfine field of that order, which would split it.", "The remaining notes are on the crystal's structure and ground state.", "r²SCAN puts the magnetic metals Cr, Fe and Co too low in energy beside many of their compounds, so one that has been made can seem unstable, most of all where that element is among its competing phases.", "r²SCAN can give a metal moments that are too large, or that the real one lacks, and can choose the wrong order."], "caution": "Some of these results are doubtful; see the notes after them.", "values": {"sites": {"La": {"Vzz_1e21_V_per_m2": 1.87, "asymmetry": 0.13, "Vzz_axis": "towards a neighbouring Si", "isotope": "139La", "quadrupole_coupling_size_MHz": 9.33, "highest_NQR_line_MHz": 2.0}, "Fe": {"Vzz_1e21_V_per_m2": 5.56, "asymmetry": 0.57}, "Si": {"Vzz_1e21_V_per_m2": 0.83, "asymmetry": 0.08}}}, "structure": {"cell": {"a": 3.989, "c": 16.242}, "sites": [["La", "3a", 0, 0, 0], ["Fe", "3b", 0, 0, 0.5], ["Si", "6c", 0, 0, 0.204]], "relaxed_in": "r²SCAN", "starting_structure": "a calculated one from the Alexandria database"}, "ground_state": {"method": "r²SCAN", "program": "dft", "energy_above_hull_meV_per_atom": 43, "magnetic_order": "antiferromagnetic"}, "notes_on_the_results": {"notes": ["At Fe and Si, a coarser mesh of k-points may change the gradient by up to a quarter, or by 0.04 × 10²¹ V/m² where it is small.", "The remaining notes are on the crystal's structure and ground state.", "Another structure of this formula, one from the Materials Project in space group Cmcm, lies 39 meV per atom below the crystal.", "A non-collinear magnetic order, of which none was calculated, is likely to be lower.", "In its magnetic order, a distortion strains the crystal by up to 1.7%, which is averaged out in the structure that is given."]}, "run_times": {"this_property": ["r²SCAN single point with electric field gradients, 2 runs (8 atoms, spin-polarised): 42 s (1,200 k-points) and 1.8 min (2,600 k-points) on 16 vCPUs (Intel Xeon)."]}}